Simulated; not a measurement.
{"formula": "AgBiO3", "space_group": "Cmmm", "property": "Bader charges", "method": {"name": "r²SCAN, with Bader's analysis of the density", "program": "our DFT code", "known_error": "In our tests on over 100 crystals, our DFT code's and VASP's mean charges of an element differed by 0.01 e in the median, and by about 0.3 e at most, in perchlorates, where our DFT code's match a calculation with all the electrons."}, "notes": ["Sites are numbered by element in the order of the structure's list, and are given only where an element's atoms differ by 0.05 e or more.", "A Bader charge is not an oxidation state: in a salt it's usually smaller, and in an alloy it also counts how the atoms share the space.", "Our own script averages the atoms' charges, and gives any maximum of the density on a bond between two like atoms of a non-metal or metalloid to those atoms.", "Electrons between the atoms, as in an electride, count as an atom's unless the density has a maximum there.", "The values leave out spin–orbit coupling.", "The remaining notes are on the crystal's structure and ground state.", "Without a U, r²SCAN can turn an insulating oxide or halide with moments into a metal.", "r²SCAN can give a metal moments that are too large, or that the real one lacks, and can choose the wrong order."], "caution": "The crystal's structure or ground state is in some doubt; see the notes after the results.", "structure": {"cell": {"a": 7.936, "b": 10.78, "c": 3.48}, "sites": [["Ag", "2a", 0, 0, 0], ["Ag", "2b", 0.5, 0, 0], ["Bi", "4f", 0.25, 0.25, 0.5], ["O", "4j", 0, 0.1441, 0.5], ["O", "8p", 0.1784, 0.3664, 0]], "relaxed_in": "r²SCAN", "starting_structure": "a calculated one from the Materials Project"}, "values": {"mean_charges_e": {"Ag": 0.97, "Bi": 2.21, "O": -1.06}, "charges_of_unlike_sites_e": {"Ag1": 0.89, "Ag2": 1.05}, "mean_basin_volumes_Å3": {"Ag": 17.6, "Bi": 15.9, "O": 13.6}}, "ground_state": {"method": "r²SCAN", "program": "our DFT code", "energy_above_hull_meV_per_atom": 67, "magnetic_order": "antiferromagnetic", "kind_of_order_is_decided_in_this_method": false}, "notes_on_the_results": {"notes": ["The remaining notes are on the crystal's structure and ground state.", "Started from a learned potential's guess instead, DFT relaxes the crystal into another form, with space group Cmmm and 14.73 Å³ per atom, which is 4 meV per atom lower.", "Another structure of this formula, a measured one (COD 1509237) in space group R-3, lies 6 meV per atom below the crystal.", "The magnetic order is undecided, since the lowest states are too close to rank with confidence."]}, "run_times": {"this_property": ["Our DFT code, r²SCAN single point with Bader charges (20 atoms, 330 k-points, spin-polarised): 56 s on 16 vCPUs (Intel Xeon)."]}}